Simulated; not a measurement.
{"what": "the Si 2p and O 1s XPS lines at a defect", "defect": "interstitial H", "place": "1.3 Å into the amorphous SiO₂ from interface 1, the upper (001) face of Si under SiO₂", "stack": "HfO₂/SiO₂ on Si(001)", "series": ["XPS lines: interstitial H in a stack of HfO₂/SiO₂ on Si(001), by its depth at interface 1, the upper (001) face of Si under SiO₂", "XPS lines: interstitial H beside site 237 in a stack of HfO₂/SiO₂ on Si(001), and in stacks of the same bonding, by the channel's share of Ge", "XPS lines: interstitial H beside site 237 in a stack of HfO₂/SiO₂ on Si(001), and in stacks of the same bonding, by the high-κ layer's share of Zr"], "model": "The clean cell has 289 atoms and is 10.9 × 10.9 Å in the plane. It repeats 16 Å of Si, 6 Å of amorphous SiO₂, 10 Å of amorphous HfO₂ and 6 Å of amorphous SiO₂, with no vacuum. The cell is a periodic stack of 16 Å of Si(001), at its own r²SCAN lattice in the plane, and 10 Å of amorphous HfO₂, of about 9.5 g/cm³, with 6 Å of amorphous SiO₂ between them on each side. The channel's two faces have 24 Si–O and 4 Si–H bonds, and 2 Si–Si between their own atoms. The film has just enough oxygen to close every shell. The learned potentials NEP89 and PET-MAD melted the film and cooled it over about 160 ps, with restraints that kept the faces' chosen bonds, the layers and a small dipole, and kept it from crystallising. It was chosen from several such quenches for a clean gap and a weak field in the channel, in r²SCAN. r²SCAN made and undid 24 defects in it, to let it settle, and relaxed its atoms and its period. A real interface has many local structures, and this is only one model.", "method": "XPS binding energies by ΔSCF in VASP 6.6.1, with plane waves to 420 eV and PAW potentials, in the screened hybrid HSE06, the meta-GGA r²SCAN and the GGA PBEsol, each self-consistent. A binding energy is the total energy with one core electron taken from one atom, less the ground state's, with the atoms held. The valence electrons relax about the hole. The hole is spherical and has no spin, and the other core electrons are frozen, so there are no multiplets, spin–orbit splittings, satellites or widths. The structures were relaxed beforehand in our DFT code's HSE06. The runs have the one k-point (¼, ¼, ¼). The electron leaves the cell, and the hole's periodic images are removed by this study's own solution of Komsa and Pasquarello's model, with the layers' calculated optical permittivities. That leaves a lone hole at its nearest interface, with the thick layer on each side going on for ever, and with any layer of under 8.5 Å between them as it is. No layer has free carriers. The defect has the lowest form that a search found near its site, from starts that were built by rule or proposed by learned potentials. It's named as it was built, and its bonds show what it became. Only a few of the added and near atoms have a hole. Most near ones were picked for a bond to an added atom or for the largest change of their potential in our DFT code, so they aren't typical. Each charge has the spin that a search for lower electronic states found in our DFT code, and keeps it with the hole. Of the charges that stayed at the defect, those given are up to three that HSE06 has lowest as the Fermi level crosses the gap of Si, with the one at its top, and the neutral one of a bare O vacancy. None under −4 was tried, and those over +4 only for some impurities and added protons. The defect's own images are removed by that model too, with static permittivities, and its cell is lined up with the clean stack at the far atoms. The PAW files are H, Hf_sv_GW, O and Si_GW. VASP's warning from BRMIX comes once, as a charged cell's run starts from neutral atoms' densities, and is harmless there. Where mixing didn't settle, a run went on by direct minimisation, and any error from FEXCP is that first try's.", "known_errors": "Against measurements, this study's HSE06 values (r²SCAN's at metals) were off on average by 0.32 eV (28.4%) in 55 shifts of atoms at interfaces or defects (with the right sign in 50 of the 51 of 0.3 eV or more), 0.33 eV (12.1%) in 16 shifts between layers (with the right sign in 16 of the 16 of 0.3 eV or more) and 0.42 eV (42% of a typical shift of 1 eV) in 38 lines counted from another element's or from a metal's Fermi level. Our marks are 25% with nine right signs in ten for each of the first two groups, and 0.5 eV for the third. By those, the first misses. Without GeO₂'s values, whose miss led us to change Ge's PAW file, the first group was 0.29 eV (26.6%) off, and the first misses. 49 more measured values have no calculated one. A measured peak's assignment to a bonding is itself often inferred, and some were measured on another shell, as Ga's and Ge's 3d. Of the shifts in the first two groups, Si's 36 were 0.20 eV (10.8%) off; O's 12 were 0.50 eV (32.1%) off. As a test of the frozen core, HSE06's shifts between gas molecules were set against all-electron ΔSCF in PySCF: Si 2p was, on average over 5 shifts, 0.26 eV (12%) too large; O 1s was, on average over 15 shifts, 0.02 eV (1%) off. In r²SCAN, a cell of twice the area moved six shifts in three clean stacks by up to 0.04 eV (4% of a shift of 1 eV), and a 4 × 4 mesh of k-points by up to 0.01. A shift between two layers includes this model's interface dipole. Its error can only be judged from the band offsets, which have the functional's own error too. In our DFT code's HSE06 its barrier for holes from Si into amorphous SiO₂, as a mean over its interfaces, is 0.61 eV (14%) under the median of 4 laboratories' measurements. In our DFT code's HSE06 its barrier for holes from amorphous HfO₂ into amorphous SiO₂, as a mean over its interfaces, is 0.54 eV (53%) under the median of 2 laboratories' measurements. Over this study's defects the size checks average 0.02, 0.03 and 0.07 eV at charges 0, ±1 and ±2 (about 9, 3 and 6% of the initial-state changes), though far-reaching forms have none. At ±3 and ±4, where few have one, the correction for the defect's images averages 0.4 eV (25%). No higher charge has one, so those are the least sure. ", "notes": ["With the defect in charge −1, 4 bonds beyond the defect's own atoms have formed or broken, so the changes include a rearrangement of the stack.", "The Fermi levels given are this cell's. With the changes of HSE06's energies in a cell of twice the area, another charge is the lowest over 11% of the gap.", "A hole and its periodic images can pull an empty level under the filled ones, and the lowest state then has electrons in that level, which sudden photoemission need not put there. Where that happened or was likely, or the run didn't settle, the value is instead that of the state which direct minimisation reaches from the ground state's orbitals, with no empty bands, of which VASP warns. That is so in PBEsol for O212 in the clean stack and O142 in the clean stack, and in r²SCAN and PBEsol for O247 in the clean stack."], "conventions": "A shift is positive where the binding energy is higher, and counts from a layer's mean line in the clean stack: Si 2p from that of the Si and O 1s from that of the amorphous SiO₂ between interfaces 1 and 2. A mean line is that of the layer's regular inner atoms, with their mean initial state and the mean screening of up to three of them. A shift's initial-state part is that of the core's Kohn–Sham level in the ground state, and its final-state part is the rest, which comes from how the hole is screened. Each binding energy is calculated as a difference from the same line in a gas, and put on an absolute scale by the measured Si 2p at 107.3 eV in SiH₄ (as given in Ozaki, arXiv:1607.05544, 2016) and O 1s at 539.9 eV in H₂O (as given in Huang, J. Chem. Theory Comput., 20, 7990, 2024). A shift uses no measured value. The valence edge of Si is its bulk's, at the layer's middle in the clean stack, in each functional's own bands, and a crystal's includes spin–orbit coupling. Its distance from this cell's last filled level is our DFT code's, with r²SCAN's for PBEsol. A measurement from the Fermi level is higher by that level's height over the edge. An IAO charge is an atom's charge in our DFT code's intrinsic atomic orbitals, in HSE06, without the hole. Atoms keep their numbers in the clean stack. A depth counts from the plane that divides two layers, which an interface's own atoms can lie on either side of. Interface 1 is the upper (001) face of Si under SiO₂. Interface 2 is the first interface of SiO₂ with HfO₂. Interface 3 is the second interface of SiO₂ with HfO₂. Interface 4 is the lower (001) face of Si under SiO₂. Added atoms follow the last. A change is an atom's binding energy with the defect, less its own in the clean stack. Places in Å count from the defect's centre, with z across the layers. In the model of the images the defect is three Gaussian charges of either sign, at that centre and 4 Å above and below it, which add up to its own and are fitted to the far atoms' levels. A size check is what a cell of twice the area, relaxed again, would add to a line's initial-state part, going by the potential at that atom in our DFT code's HSE06. The values don't include it.", "mean_lines_of_the_clean_stack": [{"line": "Si 2p", "layer": "Si", "inner_atoms": 64, "of_which_a_hole_counts_in_the_mean": 1, "shift_eV": "the zero", "Si 2p binding energy from the valence edge of Si, eV": {"HSE06": 99.13, "r²SCAN": 99.28, "PBEsol": 99.59}, "standard_deviation_of_their_initial_state_shifts_in_PBEsol_eV": 0.07, "slope_of_the_layer's_initial_state_shifts_along_z_in_PBEsol_eV_per_nm": 0.03, "part of the line that is screening by the other layers, in the continuum model, eV": 0.02}, {"line": "Si 2p", "layer": "amorphous SiO₂ between interfaces 1 and 2", "inner_atoms": 9, "of_which_a_hole_counts_in_the_mean": 3, "shift_eV": {"HSE06": 3.74, "r²SCAN": 3.83, "PBEsol": 3.45}, "Si 2p binding energy from the valence edge of Si, eV": {"HSE06": 102.87, "r²SCAN": 103.11, "PBEsol": 103.04}, "standard_deviation_of_their_initial_state_shifts_in_PBEsol_eV": 0.21, "slope_of_the_layer's_initial_state_shifts_along_z_in_PBEsol_eV_per_nm": -0.34, "part of the line that is screening by the other layers, in the continuum model, eV": -0.54}, {"line": "O 1s", "layer": "amorphous SiO₂ between interfaces 1 and 2", "inner_atoms": 14, "of_which_a_hole_counts_in_the_mean": 3, "shift_eV": "the zero", "O 1s binding energy from the valence edge of Si, eV": {"HSE06": 531.96, "r²SCAN": 532.28, "PBEsol": 532.44}, "standard_deviation_of_their_initial_state_shifts_in_PBEsol_eV": 0.16, "slope_of_the_layer's_initial_state_shifts_along_z_in_PBEsol_eV_per_nm": -0.34, "part of the line that is screening by the other layers, in the continuum model, eV": -0.54}, {"line": "O 1s", "layer": "amorphous HfO₂", "inner_atoms": 27, "of_which_a_hole_counts_in_the_mean": 3, "shift_eV": {"HSE06": -1.33, "r²SCAN": -1.4, "PBEsol": -1.32}, "O 1s binding energy from the valence edge of Si, eV": {"HSE06": 530.63, "r²SCAN": 530.88, "PBEsol": 531.12}, "standard_deviation_of_their_initial_state_shifts_in_PBEsol_eV": 0.23, "slope_of_the_layer's_initial_state_shifts_along_z_in_PBEsol_eV_per_nm": 0.02, "part of the line that is screening by the other layers, in the continuum model, eV": 0.01}, {"line": "Si 2p", "layer": "amorphous SiO₂ between interfaces 3 and 4", "inner_atoms": 8, "of_which_a_hole_counts_in_the_mean": 3, "shift_eV": {"HSE06": 3.92, "r²SCAN": 4.01, "PBEsol": 3.61}, "Si 2p binding energy from the valence edge of Si, eV": {"HSE06": 103.06, "r²SCAN": 103.29, "PBEsol": 103.2}, "standard_deviation_of_their_initial_state_shifts_in_PBEsol_eV": 0.54, "slope_of_the_layer's_initial_state_shifts_along_z_in_PBEsol_eV_per_nm": -0.11, "part of the line that is screening by the other layers, in the continuum model, eV": -0.56}, {"line": "O 1s", "layer": "amorphous SiO₂ between interfaces 3 and 4", "inner_atoms": 16, "of_which_a_hole_counts_in_the_mean": 3, "shift_eV": {"HSE06": 0.06, "r²SCAN": 0.05, "PBEsol": 0.03}, "O 1s binding energy from the valence edge of Si, eV": {"HSE06": 532.02, "r²SCAN": 532.33, "PBEsol": 532.47}, "standard_deviation_of_their_initial_state_shifts_in_PBEsol_eV": 0.33, "slope_of_the_layer's_initial_state_shifts_along_z_in_PBEsol_eV_per_nm": -0.11, "part of the line that is screening by the other layers, in the continuum model, eV": -0.53}], "the_same_atoms_in_the_clean_stack": [{"atom": "Si89", "place": "0.6 Å into the Si from interface 1", "bonds_angstrom": {"O98": 1.631, "O100": 1.642, "Si83": 2.321, "Si86": 2.363}, "iao_charge": 1.06, "Si 2p shift, eV": {"HSE06": 1.66, "r²SCAN": 1.71, "PBEsol": 1.5}, "parts_of_PBEsol's_shift_eV": {"initial_state": 0.83, "final_state": 0.67}}, {"atom": "Si138", "place": "1.8 Å into the amorphous SiO₂ from interface 2", "bonds_angstrom": {"O289": 1.603, "O164": 1.606, "O262": 1.631, "O201": 1.635}, "iao_charge": 1.8, "Si 2p shift, eV": {"HSE06": 3.39, "r²SCAN": 3.48, "PBEsol": 3.12}, "parts_of_PBEsol's_shift_eV": {"initial_state": 1.12, "final_state": 2.0}}, {"atom": "O100", "place": "0.8 Å into the amorphous SiO₂ from interface 1", "bonds_angstrom": {"Si275": 1.633, "Si89": 1.642}, "bond_angles_degrees": [134], "iao_charge": -0.91, "O 1s shift, eV": {"HSE06": -0.59, "r²SCAN": -0.59, "PBEsol": -0.6}, "parts_of_PBEsol's_shift_eV": {"initial_state": -0.03, "final_state": -0.57}}], "with_the_defect": [{"charge": "+1", "net_spin_moment_mu_B": 0, "Fermi levels at which our DFT code's HSE06 has it lowest of the charges that stayed at the defect, in eV over the valence edge of Si where that layer comes nearest, in a gap of 1.13 eV": [0.0, 0.24], "place": "1.3 Å into the amorphous SiO₂ from interface 1", "new_bonds_angstrom": {"Si89–H290": 1.47}, "broken_bonds_angstrom": {"Si83–Si89": 3.48}, "atoms_with_a_hole": [{"atom": "Si89", "which": "bonded to the added H", "place": "0.1 Å into the amorphous SiO₂ from interface 1", "bonds_angstrom": {"H290": 1.474, "O98": 1.623, "O100": 1.634, "Si86": 2.389}, "iao_charge": 1.14, "Si 2p shift, eV": {"HSE06": 2.29, "r²SCAN": 2.18, "PBEsol": 1.91}, "parts_of_PBEsol's_shift_eV": {"initial_state": 1.16, "final_state": 0.75}, "change_eV": {"HSE06": 0.63, "r²SCAN": 0.48, "PBEsol": 0.4}, "parts_of_PBEsol's_change_eV": {"initial_state": 0.33, "final_state": 0.07}, "size_check_eV": 0.0}, {"atom": "Si138", "which": "4.5 Å from the defect's centre", "place": "1.8 Å into the amorphous SiO₂ from interface 2", "bonds_angstrom": {"O164": 1.603, "O289": 1.612, "O262": 1.631, "O201": 1.635}, "iao_charge": 1.79, "Si 2p shift, eV": {"HSE06": 3.47, "r²SCAN": 3.53, "PBEsol": 3.16}, "parts_of_PBEsol's_shift_eV": {"initial_state": 1.18, "final_state": 1.98}, "change_eV": {"HSE06": 0.08, "r²SCAN": 0.06, "PBEsol": 0.04}, "parts_of_PBEsol's_change_eV": {"initial_state": 0.06, "final_state": -0.02}, "size_check_eV": 0.04}, {"atom": "O100", "which": "2.5 Å from the defect's centre", "place": "0.6 Å into the amorphous SiO₂ from interface 1", "bonds_angstrom": {"Si89": 1.634, "Si275": 1.643}, "bond_angles_degrees": [136], "iao_charge": -0.92, "O 1s shift, eV": {"HSE06": -0.22, "r²SCAN": -0.4, "PBEsol": -0.43}, "parts_of_PBEsol's_shift_eV": {"initial_state": 0.37, "final_state": -0.8}, "change_eV": {"HSE06": 0.37, "r²SCAN": 0.19, "PBEsol": 0.16}, "parts_of_PBEsol's_change_eV": {"initial_state": 0.4, "final_state": -0.24}, "size_check_eV": 0.07}], "near_atoms_angstrom": {"H290": [0.0, 0.0, 0.0], "Si89": [0.55, -0.72, -1.16], "O100": [0.81, -2.27, -0.69], "O98": [2.03, -0.15, -1.51], "O105": [-2.46, 0.8, -0.54], "O237": [-1.38, 2.07, 1.43], "O156": [0.86, -0.18, 2.87], "Si94": [-1.86, 1.56, -1.85], "O97": [-0.72, 2.64, -1.37], "O272": [1.36, 2.57, 1.05], "Si86": [-0.73, -0.11, -3.08], "Si251": [-2.74, 1.3, 0.98], "O120": [2.96, 0.5, 1.55], "O214": [2.28, -2.01, 1.59], "Si275": [1.68, -3.01, 0.48], "Si217": [-0.1, 3.08, 1.63], "Si254": [2.37, -0.66, 2.5], "Si138": [-3.05, -0.87, 3.24]}, "PBEsol's initial-state changes of the near atoms' lines, with no hole, eV": {"Si89 2p": 0.33, "O100 1s": 0.4, "O98 1s": 0.31, "O105 1s": 0.24, "O237 1s": 0.17, "O156 1s": 0.11, "Si94 2p": 0.34, "O97 1s": 0.32, "O272 1s": 0.17, "Si86 2p": 0.43, "Si251 2p": 0.19, "O120 1s": 0.18, "O214 1s": 0.3, "Si275 2p": 0.34, "Si217 2p": 0.12, "Si254 2p": 0.19}}, {"charge": "−1", "net_spin_moment_mu_B": 0, "Fermi levels at which our DFT code's HSE06 has it lowest of the charges that stayed at the defect, in eV over the valence edge of Si where that layer comes nearest, in a gap of 1.13 eV": [0.24, 1.13], "place": "2.2 Å into the amorphous SiO₂ from interface 1", "new_bonds_angstrom": {"Si138–H290": 1.46, "Hf140–O164": 1.94, "Hf239–O286": 2.16}, "broken_bonds_angstrom": {"Si138–O164": 3.19, "O139–Hf140": 3.31}, "atoms_with_a_hole": [{"atom": "Si89", "which": "4.1 Å from the defect's centre", "place": "0.6 Å into the Si from interface 1", "bonds_angstrom": {"O98": 1.627, "O100": 1.636, "Si83": 2.32, "Si86": 2.367}, "iao_charge": 1.07, "Si 2p shift, eV": {"HSE06": 1.61, "r²SCAN": 1.66, "PBEsol": 1.47}, "parts_of_PBEsol's_shift_eV": {"initial_state": 0.79, "final_state": 0.68}, "change_eV": {"HSE06": -0.05, "r²SCAN": -0.05, "PBEsol": -0.04}, "parts_of_PBEsol's_change_eV": {"initial_state": -0.04, "final_state": 0.0}}, {"atom": "Si138", "which": "bonded to the added H", "place": "2.9 Å into the amorphous SiO₂ from interface 2", "bonds_angstrom": {"H290": 1.464, "O289": 1.611, "O262": 1.62, "O201": 1.624}, "iao_charge": 1.56, "Si 2p shift, eV": {"HSE06": 2.9, "r²SCAN": 3.0, "PBEsol": 2.69}, "parts_of_PBEsol's_shift_eV": {"initial_state": 0.65, "final_state": 2.04}, "change_eV": {"HSE06": -0.49, "r²SCAN": -0.48, "PBEsol": -0.43}, "parts_of_PBEsol's_change_eV": {"initial_state": -0.46, "final_state": 0.03}}, {"atom": "O100", "which": "3.1 Å from the defect's centre", "place": "0.8 Å into the amorphous SiO₂ from interface 1", "bonds_angstrom": {"Si89": 1.636, "Si275": 1.64}, "bond_angles_degrees": [134], "iao_charge": -0.91, "O 1s shift, eV": {"HSE06": -0.67, "r²SCAN": -0.67, "PBEsol": -0.66}, "parts_of_PBEsol's_shift_eV": {"initial_state": -0.08, "final_state": -0.58}, "change_eV": {"HSE06": -0.08, "r²SCAN": -0.08, "PBEsol": -0.06}, "parts_of_PBEsol's_change_eV": {"initial_state": -0.05, "final_state": -0.01}}], "near_atoms_angstrom": {"H290": [0.0, 0.0, 0.0], "Si138": [-0.51, 0.62, 1.22], "O262": [0.68, 0.72, 2.31], "O201": [-1.81, -0.21, 1.74], "O289": [-0.97, 2.14, 0.95], "O107": [0.52, -2.29, -1.06], "O100": [2.76, -0.06, -1.36], "O105": [-0.26, 2.72, -1.52], "O242": [0.56, -2.65, 1.61], "Si175": [1.38, -2.85, 0.22], "Si251": [-0.6, 3.32, -0.05], "H104": [-3.08, 0.49, -1.32], "O205": [2.79, -2.07, 0.27], "Si96": [-0.19, -2.52, -2.51], "Si275": [3.74, -0.94, -0.38], "Si189": [1.84, 1.5, 3.09], "O156": [2.97, 1.84, 1.99], "Si89": [2.99, 0.73, -2.78]}, "PBEsol's initial-state changes of the near atoms' lines, with no hole, eV": {"Si138 2p": -0.46, "O262 1s": -0.12, "O201 1s": -0.15, "O289 1s": -0.19, "O107 1s": -0.1, "O100 1s": -0.05, "O105 1s": -0.16, "O242 1s": -0.25, "Si175 2p": -0.22, "Si251 2p": -0.29, "O205 1s": -0.12, "Si96 2p": -0.09, "Si275 2p": -0.07, "Si189 2p": -0.11, "O156 1s": -0.23}}], "agreement_of_the_functionals_on_the_changes": {"margin": 0.1, "all methods": {"on_each_atom's_sign": {"agree": 3, "disagree": 0, "too_close_to_tell": 3}, "on_each_pair's_order": {"agree": 12, "disagree": 0, "too_close_to_tell": 3}}, "r²SCAN against HSE06": {"on_each_atom's_sign": {"agree": 3, "disagree": 0, "too_close_to_tell": 3}, "on_each_pair's_order": {"agree": 14, "disagree": 0, "too_close_to_tell": 1}, "mean_difference": -0.0567, "mean_absolute_difference_as_percent_of_the_mean_size": 21.2, "mean_absolute_difference_in_changes_between_atoms_as_percent_of_their_mean_size": 20.1}, "PBEsol against HSE06": {"on_each_atom's_sign": {"agree": 3, "disagree": 0, "too_close_to_tell": 3}, "on_each_pair's_order": {"agree": 12, "disagree": 0, "too_close_to_tell": 3}, "mean_difference": -0.065, "mean_absolute_difference_as_percent_of_the_mean_size": 33.5, "mean_absolute_difference_in_changes_between_atoms_as_percent_of_their_mean_size": 30.9}}, "median minutes for one hole on 32 CPUs, with each functional starting from the last one's orbitals": {"PBEsol": 9.0, "r²SCAN": 10.2, "HSE06": 66.5}, "run_times": ["single points of the ground state in VASP, in PBEsol, then r²SCAN, then HSE06, 3 runs (289 to 290 atoms): 3,888 to 6,211 s each on 32 vCPUs (AMD EPYC, Intel Xeon).", "single points with a core hole in VASP, in PBEsol, then r²SCAN, then HSE06, 25 runs (289 to 290 atoms): 2,892 to 15,198 s each on 32 vCPUs (AMD EPYC, Intel Xeon).", "single points with a core hole and no empty bands in VASP, from PBEsol's ground state, in PBEsol, 2 runs (289 atoms): 445 to 463 s each on 32 vCPUs (AMD EPYC).", "single points with a core hole and no empty bands in VASP, from PBEsol's ground state, in PBEsol, then r²SCAN (289 atoms): 1,082 s on 32 vCPUs (AMD EPYC)."]}